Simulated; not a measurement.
{"formula": "Sr2MgNpS5", "space_group": "Cmc2_1", "property": "band gap", "method": {"name": "HSE06, without phonons or spin–orbit coupling", "program": "dft", "known_error": "We have no test on such magnets, and in our tests on four magnetic dioxides of actinides HSE06 missed the measured gap by 0.3 eV on average."}, "notes": ["Whether the gap is direct is judged in the zone of the magnetic cell, which is twice as large as the crystal's primitive cell and folds its bands.", "Spin–orbit coupling, which is left out, splits a partly filled f shell, and may change this gap markedly.", "The remaining notes are on the crystal's structure and ground state.", "A partly filled 5f shell has several states in r²SCAN, and a calculation can end in one that is up to 0.1 eV per atom above the lowest, with another gap and another ranking of the magnetic orders.", "The ground state's moments on neptunium are the spins alone, without the orbital moments that spin–orbit coupling brings. The real moments on neptunium, and their order, may be quite different, or they may vanish.", "r²SCAN puts the filled 5f levels of neptunium too high and the empty ones too low, so the real gap may be much wider than r²SCAN's.", "r²SCAN can choose the wrong magnetic order, or give one to a crystal that really has none."], "caution": "The crystal's structure or ground state is in some doubt; see the notes after the results.", "values": {"band_gap_eV": 2.51, "gap_type": "indirect", "least_direct_gap_eV": 2.58, "band_gap_with_spin_orbit_eV": null}, "structure": {"cell": {"a": 4.091, "b": 17.038, "c": 12.618}, "sites": [["Sr", "4a", 0, 0.1036, 0], ["Sr", "4a", 0, 0.1272, 0.3853], ["Mg", "4a", 0, 0.4782, 0.2259], ["Np", "4a", 0, 0.2131, 0.6746], ["S", "4a", 0, 0.0587, 0.6353], ["S", "4a", 0, 0.2809, 0.0307], ["S", "4a", 0, 0.3044, 0.314], ["S", "4a", 0, 0.3701, 0.6858], ["S", "4a", 0, 0.4971, 0.9114]], "relaxed_in": "r²SCAN", "starting_structure": "a calculated one from the Alexandria database"}, "ground_state": {"method": "r²SCAN", "program": "dft", "energy_above_hull_meV_per_atom": 31, "band_gap_eV": 1.36, "band_gap_with_spin_orbit_eV": 1.14, "magnetic_order": "antiferromagnetic"}, "notes_on_the_results": {"notes": ["HSE06 with spin–orbit coupling isn't set up here for magnets. The change that the coupling makes in r²SCAN would leave a gap of 2.29 eV, but what it does to this partly filled shell there needn't hold in HSE06.", "The remaining notes are on the crystal's structure and ground state.", "The ground state's band edges weren't searched for again with spin–orbit coupling, so its gap with that may be too wide."]}, "run_times": {"this_property": ["HSE06 single point with band energies, 2 runs (36 atoms, 8 k-points, bands at 5 k-points, spin-polarised): 19 to 30 min each on 32 vCPUs (Intel Xeon).", "PBEsol+U single point, 2 runs (36 atoms, 4 k-points, spin-polarised): 42 s to 14 min each on 4 vCPUs (Intel Xeon).", "PBEsol+U search for the lowest filling of the orbitals (36 atoms, 4 k-points, spin-polarised, light settings): 14 min on 4 vCPUs (Intel Xeon).", "Together these used 28 vCPU-hours."]}}